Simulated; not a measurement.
{"formula": "Ga2S3", "space_group": "I4_1md", "property": "refractive index and optical absorption", "method": {"name": "r²SCAN+rVV10 by independent particles, moved to HSE06's gap, without excitons, local fields, phonons or spin–orbit coupling", "program": "dft", "known_error": "In our tests on 54 crystals with direct gaps over 1.2 eV, it missed the refractive index measured below the gap by 3% on average, while Abbe numbers were about a quarter too high, and absorption near the edge was often only half the measured."}, "notes": ["The onsets share the error of HSE06's gap. In our tests on 150 semiconductors to which it gave 1 to 4 eV, HSE06 missed the measured gap by 0.3 eV on average, and was up to about 1 eV too narrow in ionic ones.", "The remaining notes are on the crystal's structure and ground state.", "The gap in r²SCAN+rVV10 is typically 20 to 30% too narrow, by our tests."], "caution": "The crystal's structure or ground state is in some doubt; see the notes after the results.", "structure": {"cell": {"a": 6.737, "c": 10.522}, "sites": [["Ga", "8b", 0, 0.2333, 0], ["S", "4a", 0, 0, 0.6258], ["S", "8b", 0, 0.2493, 0.2165]], "relaxed_in": "r²SCAN+rVV10", "starting_structure": "a calculated one from the Alexandria database"}, "values": {"refractive_index_at_long_wavelengths": 2.22, "electronic_permittivity": 4.92, "refractive_index_at_589_nm": 2.3, "refractive_index_at_589_nm_by_polarisation": {"across c": 2.3, "along c": 2.31}, "birefringence_at_long_wavelengths": 0.013, "birefringence_at_589_nm": 0.01, "abbe_number": 20, "onset_of_direct_absorption_at_1_per_μm_eV": 3.8, "onset_above_band_gap_eV": 0.05, "onset_of_direct_absorption_at_10_per_μm_eV": 4.51, "direct_absorption_at_589_nm_per_μm": 0, "efficiency_of_an_ideal_solar_cell_0.5_μm_thick_by_direct_absorption_percent": 0.3}, "measured": ["Measured on Ga2S3 (γ, F-43m): electronic permittivity 5.8 (298 K, infrared reflectivity).", "Measured on Ga2S3 (β, monoclinic, Cc): size of the birefringence 0.0239 (single crystal)."], "ground_state": {"method": "r²SCAN+rVV10", "program": "dft", "energy_above_hull_meV_per_atom": 31, "magnetic_order": "none"}, "notes_on_the_results": {"notes": ["Every transition is moved up by 0.65 eV, which makes the least direct gap 3.75 eV, as in HSE06. That is also its band gap.", "The transition across r²SCAN+rVV10's least direct gap, at Γ, is allowed: its Kane energy 2|p|²/m is 3.98 eV, as a mean over polarisations (6.0 across c and 0.00 along c). That is summed over the 2 transitions within about 0.03 eV of the lowest.", "Some polarisation reaches 1 per μm at 3.77 eV, and at 4.35 eV all of them do, a spread of 0.58 eV. By axis, it is first reached at 3.77 eV across c and 4.35 eV along c.", "Up to 11 eV, the mean ε₂, smoothed, has peaks of 11 at 6.2 eV and 10 at 7.4 eV.", "The remaining notes are on the crystal's structure and ground state.", "The crystal lies 31 meV per atom above another structure of this formula, a measured one (COD 8101056) in space group Cc."]}, "run_times": {"this_property": ["HSE06 single point with band energies (10 atoms, 3×3×3 k-mesh, bands at 4 k-points): 16 s on 16 vCPUs (AMD EPYC).", "r²SCAN+rVV10 single point with independent-particle optics, 2 runs (10 atoms, 75 k-points): 19 s (1 k-point for the optics, 21 empty bands) and 82 s (45 empty bands) on 4 vCPUs (AMD EPYC).", "Together these used 11 vCPU-minutes."]}}